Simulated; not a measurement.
{"reaction": "HfCl3(NEt2) → HfHCl3 + EtN=CHMe", "what": "β-Hydride elimination from NEt2 in trichloro(diethylamido)hafnium, in the gas", "ligands": {"NEt2": "diethylamido"}, "about": "Each species is calculated as one uncharged molecule in vacuum, in its lowest form found, whatever its form in a real solid, liquid or vapour. Molecules are chosen to fill series, and some have never been made.", "series": ["β-Hydride elimination from NEt2 in MCl3(NEt2), in the gas", "β-Hydride elimination from X in HfCl3X, in the gas", "β-Hydride elimination from NEt2 in Hf(NEt2)Z3, in the gas"], "method": {"program": "The DFT code, in Gaussian basis sets, with all electrons and scalar relativity (X2C).", "structures": "Shapes, conformers and spins were searched with the learned potential OrbMol-v2. The lowest few of each spin were then relaxed in PBE0-D3(BJ), which also gave the harmonic vibrations. That used x2c-TZVPPall on C and H, and the energies' basis on other atoms.", "energies": "Single points on those structures, each with a search for lower electronic states, in x2c-TZVPPall (quadruple zeta from K on) with added diffuse functions, and with no counterpoise correction. Open shells are unrestricted, and so is a singlet where that lowers it. Each species has the spin that is lowest in ωB97M-V, which is the main method. ωB97M(2) is a double hybrid.", "CCSD(T)": "On restricted Hartree–Fock orbitals, in x2c-TZVPPall, plus MP2's change on going to x2c-QZVPPall with added diffuse functions. Hf to Hg instead have cc-pwCVTZ-PP and cc-pwCVQZ-PP, with core potentials. The valence is correlated, with any shells just under it, and the rest is frozen. It isn't extrapolated to a complete basis.", "thermal_terms": "An ideal gas at 1 bar, of rigid rotors with PBE0-D3(BJ)'s unscaled harmonic vibrations. The entropy of modes under about 100 cm⁻¹ is damped by Grimme's formula. Only one conformer counts, so entropies and free energies of floppy molecules are rough. All the methods share these terms, and the spin–orbit shift.", "charges_and_bond_orders": "Intrinsic charges and spin populations come from the DFT code's own form of intrinsic atomic orbitals, and bond orders are Wiberg–Mayer indices in similar orbitals.", "spin_orbit_coupling": "Its shift is that of self-consistent two-component PBE0, in a triple-zeta basis with spin–orbit core potentials on heavy atoms. A light degenerate radical has its first-order lowering instead, and a free F, Cl or Br atom has its hydride's shift plus that lowering (an atom's from the DFT code's built-in PBE atom)."}, "check_against_measurements": "This kind of step is unchecked, as the check had no such case. On 16 measured enthalpies of reductive elimination (of H2, CH4, SiH4 or a halogen, mostly from groups 13 and 14), ωB97M-V is off by a mean of 11 kJ/mol (3.7%), and passes the marks that were set beforehand.", "check_of_the_search": "Of 139 random reactions that were searched again, with 2.5 times the effort and other random starts, 0 of 263 species and 2 of 32 saddles came out over 4 kJ/mol lower. The largest fall in a barrier was 41 kJ/mol (13%). The reaction enthalpies moved by a mean of 0.1 kJ/mol (0.04%). That leaves out 1 whose repeat hadn't ended.", "products_less_reactants": {"enthalpy_at_298_K_kJ_per_mol": {"ωB97M-V": 207.2, "PBE0-D3(BJ)": 218.5, "r²SCAN-D4": 214.4, "ωB97M(2)": 217.7, "CCSD(T)": 217.1}, "agreement": "The 5 values agree on its sign. They span 11 kJ/mol, or 5% of ωB97M-V's.", "its_parts_kJ_per_mol": {"ωB97M-V electronic energy": 227.3, "spin–orbit shift": -0.2, "PBE0-D3(BJ) zero-point energy": -19.9, "heating to 298 K": -0.1}, "PBE0-D3(BJ)_entropy_at_298_K_J_per_mol_K": 177, "ωB97M-V_Gibbs_energy_at_1_bar_kJ_per_mol": {"298 K": 154, "500 K": 115, "700 K": 76}, "D3(BJ)_dispersion's_part_of_PBE0's_value_kJ_per_mol": 21.2}, "barrier": {"path": "One step, in the reactant's spin, in which a hydrogen moves from the ligand's β carbon to the centre, through a four-membered ring. No other mechanism was searched, and one may be faster.", "search": "It's the lowest found in 24 tries with the learned potential OrbMol-v2, refined in PBE0-D3(BJ). Only the potential's own saddle, which lies close by, was followed downhill to both sides.", "check_against_measurements": "This reaction counts as unchecked, as the check had too few cases like it. A check on 9 measured activation energies (of β-hydride elimination from alkyls of B, Al and Ga, and of the decay of SiH4, Si2H6 and GeH4) missed its marks, as only 5 gave a saddle in PBE0. With ωB97M-V added for such saddles, 9 of the same cases give one, and ωB97M-V is off by a mean of 10 kJ/mol (6.3%), and most on Si2H6, whose saddle lies under its products. Its changes between like molecules are 83% off, and too few are clear for a verdict.", "notes": ["In enthalpy the saddle lies below the separate products, so parting those takes more than this barrier."], "from_the_separate_reactants_to_the_saddle_without_tunnelling": {"enthalpy_at_298_K_kJ_per_mol": {"ωB97M-V": 167.7, "PBE0-D3(BJ)": 169.8, "r²SCAN-D4": 163.6, "ωB97M(2)": 172.2, "CCSD(T)": 174.4}, "agreement": "The 5 values agree on its sign. They span 11 kJ/mol, or 6% of ωB97M-V's.", "its_parts_kJ_per_mol": {"ωB97M-V electronic energy": 183.0, "spin–orbit shift": 0.1, "PBE0-D3(BJ) zero-point energy": -13.9, "heating to 298 K": -1.6}, "PBE0-D3(BJ)_entropy_at_298_K_J_per_mol_K": -14, "ωB97M-V_Gibbs_energy_at_1_bar_kJ_per_mol": {"298 K": 172, "500 K": 172, "700 K": 173}, "D3(BJ)_dispersion's_part_of_PBE0's_value_kJ_per_mol": -0.1}, "saddle_in_PBE0-D3(BJ)": {"imaginary_wavenumber_cm⁻¹": 229, "breaking": [{"bond": "C–H", "length_Å": 1.859, "order": 0.21}, {"bond": "Hf–N", "length_Å": 2.259, "order": 0.47}], "forming": [{"bond": "Hf–H", "length_Å": 1.881, "order": 0.58}], "moving_hydrogen's_intrinsic_charge_e": -0.22, "centre's_intrinsic_charge_e": 1.19, "atoms_Å": "Hf 0.000 0.000 0.000; Cl -1.725 1.525 -0.376; Cl 1.401 0.517 -1.811; Cl 1.505 0.329 1.760; C -1.011 -1.266 3.718; C -0.762 -2.058 2.453; N -1.281 -1.336 1.295; C -1.591 -2.006 0.216; C -1.625 -3.488 0.056; H -0.512 -0.299 3.675; H -2.079 -1.097 3.858; H -0.629 -1.810 4.583; H -1.250 -3.033 2.525; H 0.313 -2.246 2.334; H -0.129 -1.659 -0.878; H -2.163 -1.448 -0.530; H -2.525 -3.868 0.550; H -0.760 -3.972 0.504; H -1.678 -3.751 -0.998"}}, "rates": {"method": "Transition-state theory for this one path, with no tunnelling or recrossing. It's capped where the step or its reverse would outrun the collisions of hard spheres 5 Å across. It's the forward rate alone, in the high-pressure limit, so a small molecule at a reactor's pressure can be far slower, and a surface far faster. The rates aren't checked against measurements, and an error of 10 kJ/mol changes one 8-fold at 300 °C. The methods share their entropies, whose error can be tenfold too, and isn't in the spread.", "200 °C": {"log10_of_the_rate_per_s": {"ωB97M-V": -6.0, "PBE0-D3(BJ)": -6.3, "r²SCAN-D4": -5.6, "ωB97M(2)": -6.5, "CCSD(T)": -6.8}, "spread_across_methods_in_powers_of_ten": 1.2, "in_ωB97M-V": {"set_by": "the saddle", "ΔH_kJ_per_mol": 167, "log10_of_the_prefactor_of_exp(−ΔH/RT)_per_s": 12.4}}, "300 °C": {"log10_of_the_rate_per_s": {"ωB97M-V": -2.7, "PBE0-D3(BJ)": -2.8, "r²SCAN-D4": -2.3, "ωB97M(2)": -3.1, "CCSD(T)": -3.3}, "spread_across_methods_in_powers_of_ten": 1.0, "in_ωB97M-V": {"set_by": "the saddle", "ΔH_kJ_per_mol": 167, "log10_of_the_prefactor_of_exp(−ΔH/RT)_per_s": 12.6}}, "400 °C": {"log10_of_the_rate_per_s": {"ωB97M-V": -0.3, "PBE0-D3(BJ)": -0.4, "r²SCAN-D4": 0.1, "ωB97M(2)": -0.6, "CCSD(T)": -0.8}, "spread_across_methods_in_powers_of_ten": 0.8, "in_ωB97M-V": {"set_by": "the saddle", "ΔH_kJ_per_mol": 167, "log10_of_the_prefactor_of_exp(−ΔH/RT)_per_s": 12.7}}}, "species": [{"species": "HfCl3(NEt2)", "name": "trichloro(diethylamido)hafnium", "formula": "C4H10Cl3HfN", "spin": "singlet", "starts_relaxed": {"by the learned potential": 32, "by DFT, until clearly higher": 3}, "in_PBE0-D3(BJ)": {"bonds_to_the_centre": [{"ligand": "Cl", "count": 2, "distances_Å": {"Hf–Cl": 2.337}, "bond_order": 0.97, "relaxed_force_constant_N_per_m": 232, "ligand's_intrinsic_charge_e": -0.37}, {"ligand": "Cl", "count": 1, "distances_Å": {"Hf–Cl": 2.324}, "bond_order": 1.04, "relaxed_force_constant_N_per_m": 242, "ligand's_intrinsic_charge_e": -0.34}, {"ligand": "NEt2", "count": 1, "distances_Å": {"Hf–N": 1.965}, "bond_order": 1.12, "relaxed_force_constant_N_per_m": 387, "ligand's_intrinsic_charge_e": -0.17}], "angles_degrees": {"Cl–Hf–Cl": [110, 112], "Cl–Hf–N": [107, 108]}, "centre's_charge_e": {"intrinsic": 1.25, "Bader": 2.42}, "dipole_moment_D": 3.71, "highest_filled_level_eV": -7.25, "orbital_gap_eV": 5.91, "zero_point_energy_kJ_per_mol": 373.5, "entropy_at_298_K_J_per_mol_K": 504, "strongest_harmonic_infrared_bands_[cm⁻¹,km/mol]": [[374, 75], [382, 79], [1227, 58], [1407, 60], [3134, 80]], "atoms_Å": "Hf 0.000 0.000 0.000; Cl -1.972 0.039 -1.254; Cl 1.838 0.444 -1.375; Cl -0.100 1.426 1.832; C -0.837 -3.345 2.358; C 0.294 -2.382 2.037; N 0.221 -1.822 0.701; C 0.319 -2.755 -0.417; C 1.647 -3.483 -0.503; H -1.806 -2.863 2.222; H -0.807 -4.234 1.726; H -0.760 -3.677 3.395; H 1.258 -2.884 2.178; H 0.276 -1.551 2.745; H 0.173 -2.189 -1.353; H -0.516 -3.464 -0.393; H 1.803 -4.131 0.361; H 2.473 -2.772 -0.554; H 1.676 -4.110 -1.396"}}, {"species": "HfHCl3", "name": "trichlorohydridohafnium", "formula": "HCl3Hf", "spin": "singlet", "starts_relaxed": {"by the learned potential": 16, "by DFT, until clearly higher": 3}, "in_PBE0-D3(BJ)": {"bonds_to_the_centre": [{"ligand": "H", "count": 1, "distances_Å": {"Hf–H": 1.811}, "bond_order": 0.86, "relaxed_force_constant_N_per_m": 187, "ligand's_intrinsic_charge_e": -0.29}, {"ligand": "Cl", "count": 3, "distances_Å": {"Hf–Cl": 2.302}, "bond_order": 1.09, "relaxed_force_constant_N_per_m": 259, "ligand's_intrinsic_charge_e": -0.31}], "angles_degrees": {"Cl–Hf–Cl": [113], "Cl–Hf–H": [105]}, "centre's_charge_e": {"intrinsic": 1.22, "Bader": 2.36}, "dipole_moment_D": 0.23, "highest_filled_level_eV": -9.23, "orbital_gap_eV": 7.09, "zero_point_energy_kJ_per_mol": 25.6, "entropy_at_298_K_J_per_mol_K": 350, "strongest_harmonic_infrared_bands_[cm⁻¹,km/mol]": [[384, 103], [529, 183], [1800, 208]], "atoms_Å": "Hf 0.000 0.000 0.000; H 1.319 -0.988 -0.750; Cl 0.841 2.140 0.123; Cl -0.373 -0.956 2.061; Cl -1.790 -0.197 -1.434"}}, {"species": "EtN=CHMe", "name": "N-ethylethanimine", "formula": "C4H9N", "smiles": "CC=NCC", "spin": "singlet"}], "run_times": ["search over shapes, conformers and spins, with the learned potential OrbMol-v2, 3 runs (5 to 19 atoms): 17 to 192 s each on 4 vCPUs (AMD EPYC).", "PBE0-D3(BJ) relaxations and vibrations, in the DFT code (19 atoms): 393 s on 8 vCPUs (AMD EPYC).", "single points in four functionals, with PBE0's charges and bond orders, in the DFT code, 2 runs (19 atoms): 144 to 228 s each on 8 vCPUs (AMD EPYC).", "PBE0-D3(BJ) relaxations and vibrations, in the DFT code, 2 runs (5 to 14 atoms): 23 to 387 s each on 4 vCPUs (AMD EPYC).", "single points in four functionals, with PBE0's charges and bond orders, in the DFT code, 2 runs (5 to 14 atoms): 47 to 98 s each on 4 vCPUs (AMD EPYC).", "PBE0 single points without and with spin–orbit coupling, in the DFT code, 2 runs (19 atoms): 16 to 30 s each on 8 vCPUs (AMD EPYC).", "CCSD(T) in a triple-zeta basis, and MP2 in a quadruple-zeta one, in the DFT code, 2 runs (19 atoms): 650 to 760 s each on 32 vCPUs (AMD EPYC).", "PBE0 single points without and with spin–orbit coupling, in the DFT code, 2 runs (5 to 14 atoms): 5 to 10 s each on 4 vCPUs (AMD EPYC).", "CCSD(T) in a triple-zeta basis, and MP2 in a quadruple-zeta one, in the DFT code, 2 runs (5 to 14 atoms): 19 to 28 s each on 16 vCPUs (AMD EPYC).", "search for the saddle point, with the learned potential OrbMol-v2 (19 atoms): 476 s on 4 vCPUs (AMD EPYC).", "PBE0-D3(BJ) saddle search and vibrations, in the DFT code (19 atoms): 369 s on 8 vCPUs (AMD EPYC)."]}